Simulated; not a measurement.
{"formula": "Ca4Al6CrO16", "space_group": "I-4", "property": "second-order optical susceptibility", "method": {"name": "r²SCAN perturbation theory to third order, for the electrons at low frequency with the ions held", "program": "The DFT code for the response for the crystal's structure, with our own scripts for the figures over directions", "known_error": "In our tests on 17 crystals with gaps over 1.5 eV in r²SCAN, a main entry was typically 15% from the one measured with infrared light and at worst 3 times it, in NaNO₂, and small entries were far rougher."}, "notes": ["The response has local fields but no excitons, and keeps r²SCAN's own gap, which is about 3.0 eV on its k-mesh, though a mesh can miss the band edges.", "d is half of χ⁽²⁾, in Voigt's notation with x, y and z along a, b and c. Symmetry, and Kleinman's at low frequency, gives the entries that aren't listed, and all change sign in the inverted crystal.", "A powder's d is Kurtz and Perry's root mean square over orientations, which ignores phase matching. The largest d is a size, without its sign.", "Miller's ratio is the powder's d over the cube of the mean linear susceptibility.", "The remaining notes are on the crystal's structure and ground state.", "In a chromate or an alkali metal's vanadate, the gap in r²SCAN can be too wide, as four were by 15 to 23% in our tests."], "structure": {"cell": {"a": 9.233, "c": 9.385}, "sites": [["Ca", "8g", 0.2078, 0.2608, 0.0246], ["Al", "2a", 0, 0, 0], ["Al", "2b", 0, 0, 0.5], ["Al", "8g", 0.0142, 0.2482, 0.7449], ["Cr", "2c", 0, 0.5, 0.25], ["O", "8g", -0.0135, 0.6446, 0.1493], ["O", "8g", 0.0229, 0.8419, 0.9042], ["O", "8g", 0.0692, 0.1484, 0.5963], ["O", "8g", 0.1481, 0.6647, 0.7039]], "relaxed_in": "r²SCAN", "starting_structure": "a calculated one from the Materials Project"}, "values": {"powder_d_pm_per_V": 0.8, "largest_d_with_pump_and_harmonic_polarised_alike_pm_per_V": 1.09, "light_polarised_for_that_d": "at θ = 55° from z and φ = −4° from x", "d_pm_per_V": {"d31": 0.94, "d14": -0.13}, "refractive_indices_for_light_polarised": {"across c": 1.632, "along c": 1.635}, "miller_ratio_pm_per_V": 0.173}, "ground_state": {"method": "r²SCAN", "program": "dft", "energy_above_hull_meV_per_atom": 22, "magnetic_order": "none"}, "notes_on_the_results": {"notes": ["The structure was relaxed with older ones."]}, "run_times": {"this_property": ["r²SCAN DFPT Raman tensors and χ⁽²⁾ with their ground state (27 atoms, 2×2×2 k-mesh, further k-points of its own for the field's response): 1.7 min on 16 vCPUs (Intel Xeon)."]}}